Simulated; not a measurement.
{"formula": "WN2", "space_group": "P6_422", "property": "electronic permittivity and Born charges", "method": {"name": "HSE06 perturbation theory, with the ions held, on the structure from r²SCAN", "program": "dft", "known_error": "In our tests of HSE06 on 19 crystals without moments, the electronic permittivity was typically 2% from the measured one, and at worst 35% too low."}, "notes": ["The indices and the reflectance, at normal incidence, hold well below the gap and above the vibrations, and the polarisability is by Clausius and Mossotti's relation. A single permittivity is a mean over directions, and the single index and the reflectance follow from the mean electronic permittivity. The principal indices are listed lowest first, and the birefringence is their spread.", "Tensors have x along a and y in the plane of a and b, and a Born tensor is that of the atom at its site's listed position, with a row for each direction of the field.", "The structure's stability wasn't tested in HSE06.", "The values leave out spin–orbit coupling.", "The remaining notes are on the crystal's structure and ground state.", "The gap in r²SCAN is typically 20 to 30% too narrow, by our tests."], "caution": "Some of these results are doubtful; see the notes after them.", "structure": {"cell": {"a": 5.807, "c": 6.391}, "sites": [["W", "3c", 0.5, 0, 0], ["N", "6j", 0.2112, 0.4224, 0.5]], "relaxed_in": "r²SCAN", "starting_structure": "a calculated one from the Materials Project"}, "values": {"electronic_permittivity": 8.05, "refractive_index": 2.84, "principal_refractive_indices": [2.786, 2.786, 2.936], "birefringence": 0.149, "reflectance_below_the_gap": 0.229, "electronic_polarisability_Å3_per_formula_unit": 10.4, "electronic_permittivity_tensor": [[7.76, 0, 0], [0, 7.76, 0], [0, 0, 8.62]], "born_charges_e": [{"site": "W", "mean": 9.39, "tensor": [[7.43, 0, 0], [0, 10.62, 0], [0, 0, 10.13]]}, {"site": "N", "mean": -4.7, "tensor": [[-8.29, 0, -5.59], [0, -0.74, 0], [-5.89, 0, -5.07]]}]}, "ground_state": {"method": "r²SCAN", "program": "dft", "energy_above_hull_meV_per_atom": 173, "magnetic_order": "none"}, "notes_on_the_results": {"notes": ["Where the gap without exact exchange is narrow or closed, as it is here, HSE06's electronic permittivity can be far off.", "The remaining notes are on the crystal's structure and ground state.", "Another structure of this formula, one from the Materials Project in space group P6_3/mmc, lies 66 meV per atom below the crystal."]}, "run_times": {"this_property": ["HSE06 single point (9 atoms, 4×4×4 k-mesh): 26 s on 16 vCPUs (Intel Xeon).", "HSE06 DFPT permittivity and Born charges with their ground state (9 atoms, 4×4×4 k-mesh, 6×6×6 k-mesh for the field's response in a reduced basis, 800-point k-mesh for the sum of the electric susceptibility, 2×2×2 k-mesh for the exact exchange in that response): 10 min on 32 vCPUs (Intel Xeon).", "Together these used 5.5 vCPU-hours."]}}